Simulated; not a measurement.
{"formula": "Tl2IF5", "space_group": "P-1", "property": "effective masses", "method": {"name": "r²SCAN+rVV10 without spin–orbit coupling or phonons, as the bare bands' conductivity masses, averaged over each edge's carriers at 300 K", "program": "The DFT code and BoltzTraP2 26.3.1", "known_error": "In our tests against HSE06 with spin–orbit coupling, r²SCAN's mean masses were 8% off for the electrons of 12 semiconductors and 13% off for the holes of nine, which were mostly too light."}, "notes": ["A carrier's mass is the harmonic mean over directions.", "The distance to the next band is the least at one k-point, among the states within 0.1 eV of the edge.", "Spin–orbit coupling on its heavy atoms can change the masses markedly.", "Coordinates of k are in the reciprocal axes of the conventional cell.", "The remaining notes are on the crystal's structure and ground state.", "The gap of a halide in r²SCAN+rVV10 is typically 25 to 35% too narrow, by our tests."], "caution": "The crystal's structure or ground state is in some doubt; see the notes after the results.", "values": {"electron_mass_mₑ": 0.78, "electron_masses_by_direction_mₑ": {"at 28° from [101]": 0.43, "at 3° from the normal to the ac plane": 1.1, "at 8° from [10−1]": 1.6}, "electron_mass_within_layers_mₑ": 0.7, "electron_density_of_states_mass_mₑ": 0.99, "effective_density_of_conduction_states_at_300_K_per_cm3": 2.5e+19, "conduction_bottom_at": "zone-boundary point k = (0.5, 0, 0.5)", "distance_to_the_next_conduction_band_eV": 1.25, "hole_mass_mₑ": 1.1, "hole_masses_by_direction_mₑ": {"at 6° from a": 0.51, "at 7° from b": 1.6, "at 8° from the normal to the ab plane": 13}, "hole_mass_within_layers_mₑ": 0.94, "hole_density_of_states_mass_mₑ": 2.0, "effective_density_of_valence_states_at_300_K_per_cm3": 7.3e+19, "valence_top_at": "zone-boundary point k = (0.5, −0.5, 0.5)", "distance_to_the_next_valence_band_eV": 0.7}, "structure": {"cell": {"a": 3.632, "b": 6.598, "c": 7.136, "alpha": 116.66, "beta": 82.43, "gamma": 91.59}, "sites": [["Tl", "2i", 0.4522, 0.3295, 0.6439], ["I", "1a", 0, 0, 0], ["F", "1g", 0, 0.5, 0.5], ["F", "2i", 0.1372, 0.0133, 0.2738], ["F", "2i", 0.2094, 0.3087, 0.0521]], "relaxed_in": "r²SCAN+rVV10", "starting_structure": "a calculated one from the Alexandria database"}, "ground_state": {"method": "r²SCAN+rVV10", "program": "dft", "energy_above_hull_meV_per_atom": 123, "magnetic_order": "none"}, "notes_on_the_results": {"notes": ["The remaining notes are on the crystal's structure and ground state.", "The crystal's relaxation moved far from the starting structure."]}, "run_times": {"this_property": ["r²SCAN+rVV10 single point with band energies, 5 runs (8 atoms, 72 k-points): from 3 s (bands at 182 k-points) to 10 s (bands at 320 k-points) on 16 vCPUs, summing to 34 s.", "BoltzTraP2, band interpolation and Boltzmann transport (8 atoms, 3 bands, 695 irreducible k-points): 9 s on 4 vCPUs (AMD EPYC).", "Together these used 9.7 vCPU-minutes."]}}